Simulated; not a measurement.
{"formula": "PdCuSb4", "space_group": "P2_1/c", "property": "optical response and colour of a metal", "method": {"name": "r²SCAN", "program": "dft", "known_error": "In our tests on 21 metals, its reflectance near 633 nm missed the measured one by 4 percentage points in the median, but by 19 to 28 in copper, TiN and AuAl₂, and in an earlier test by 38 in VN."}, "notes": ["The spectrum is that of independent particles, without local fields or spin–orbit coupling. The free electrons' damping isn't calculated, but taken as 0.1 eV. The transitions between bands are smeared by 0.1 eV, and their lifetimes, which would smooth peaks and dips, are left out.", "A reflectance is a flat surface's at normal incidence, and the colour is that of its mirror reflection in daylight. They and ε are means over polarisations. The film is free-standing and has that mean ε, and the sunlight is AM1.5G. The sphere is far smaller than the wavelength, and a value for a range is a mean over photon energy.", "The lowest plasmon is taken as the first energy at which ε₁ rises through zero with an ε₂ under 2, or under 5 if that zero is sharp. The strongest peak of energy loss can lie far higher. Over 8 eV ε₁ often grazes zero, so the plasmon can be many eV wide, and another zero could have counted. Its energy hasn't been tested against measurement."], "values": {"unscreened_plasma_energy_of_free_electrons_eV": 4.3, "least_unscreened_plasma_energy_over_polarisations_eV": 4.15, "polarisation_of_plasmon_and_onset": "none, as they are those of the mean ε", "lowest_plasmon_eV": 15.83, "interband_onset_eV": null, "reflectance_percent": {"450 nm": 68, "550 nm": 65, "633 nm": 65, "650 nm": 65}, "permittivity_at_633_nm": {"ε1": -7.4, "ε2": 32}, "interband_ε2": {"0.5 eV": 60, "0.75 eV": 44, "1 eV": 53, "1.25 eV": 49, "1.5 eV": 45, "2 eV": 31, "3 eV": 16, "5 eV": 4.8}, "plasmonic_quality_−ε1/ε2_at_633_nm": 0.23, "colour_CIELAB": {"L*": 85, "a*": 0, "b*": -2, "C*": 2}, "sunlight_absorbed_by_an_opaque_piece_percent": 33, "daylight_through_a_10_nm_film_percent": 13, "width_of_hyperbolic_range_eV": 0.0, "absorption_of_a_small_sphere_in_water_um2_per_um3": {"400 to 700 nm": 9.9, "700 to 1350 nm": 3.1}, "mean_interband_ε2_from_800_to_2500_nm": 49}, "structure": {"cell": {"a": 6.469, "b": 6.498, "c": 6.501, "beta": 89.85}, "sites": [["Pd", "2a", 0, 0, 0], ["Cu", "2d", 0.5, 0, 0.5], ["Sb", "4e", 0.1292, 0.1257, 0.6264], ["Sb", "4e", 0.3745, 0.6301, 0.6287]], "relaxed_in": "r²SCAN", "starting_structure": "a calculated one from the Alexandria database"}, "ground_state": {"method": "r²SCAN", "program": "dft", "energy_above_hull_meV_per_atom": 61, "magnetic_order": "none"}, "notes_on_the_results": {"notes": ["The free electrons' plasma energy is 4.30 eV (4.4 at 31° from c, 4.4 along b and 4.2 at 31° from a). The mean ε₁ first rises through zero at 0.72 eV, but with an ε₂ of 48 that is too damped to count as a plasmon. The lowest zero that is sharp, or has little loss, is the plasmon at 15.83 eV.", "The mean ε₂ of the transitions between bands is already over 1 at 0.3 eV, the lowest energy that is looked at, so no onset is given. A clear window, in which it stays under 1 just above the plasmon, is looked for only where the plasmon lies under 5 eV.", "The absorption of a small sphere of it in water has no strong, clear peak between 0.5 and 5 eV, but rises to 111 μm² per μm³ by 5 eV. The sphere's plasmon needs ε₁ near −3.5 and a small ε₂.", "From 1.15 eV to 1.40 eV, ε₁ is negative for one polarisation and positive for another, and that is the widest of several such stretches. But to count as hyperbolic it has to be larger in size than ε₂ in both, and no such range is 0.05 eV wide. Within that stretch it comes nearest at 1.36 eV, where ε is −2.6 + 47i at 3° from a and 3.3 + 52i nearly perpendicular to the ab plane."]}, "run_times": {"this_property": ["r²SCAN single point with independent-particle optics (12 atoms, 240 k-points, 120-point k-mesh for the optics, 187 bands, k·p interpolation between the k-points): 54 s on 16 vCPUs (AMD EPYC)."]}}